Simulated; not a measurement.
{"formula": "SrCa2AsN", "space_group": "P4/mmm", "property": "infrared spectrum", "method": {"name": "r²SCAN, from the harmonic vibrations at Γ and the Born charges", "program": "dft", "known_error": "In our tests of r²SCAN on 200 measured infrared and Raman lines of 41 crystals, half of the frequencies were within 1.6% and nine in ten within 7%, soft ones worst, but no intensity was compared with a measurement."}, "notes": ["By symmetry, the optical modes are 3A2u + 4Eu, seen in infrared spectra alone; and B2u, seen in neither.", "Only a few kinds of bond are examined in naming a mode's motion, so it may also stretch others.", "The lines are at their harmonic, transverse frequencies. Stability away from Γ wasn't calculated. Intensities are areas, averaged over directions and for a mole of the formula as it's written. A relative one has the largest as 100, and is null where symmetry forbids the line. Brackets give the direction of the field that is absorbed. Only the main shares of the kinetic energy are given."], "caution": "Some of these results are doubtful; see the notes after them.", "values": {"infrared_active_lines": 7, "strongest_line_cm-1": 327, "its_intensity_km_per_mol": 2593, "total_intensity_km_per_mol": 5220, "highest_polar_longitudinal_frequency_cm-1": 443, "lines": [{"frequency_cm-1": 32, "symmetry": "A2u (∥ c)", "relative_intensity": 18, "raman_active": false, "kinetic_energy": "As 66%, Ca 27%"}, {"frequency_cm-1": 84, "symmetry": "Eu (⊥ c)", "relative_intensity": 9, "raman_active": false, "kinetic_energy": "Ca 68%, As 21%"}, {"frequency_cm-1": 94, "symmetry": "B2u", "relative_intensity": null, "raman_active": false, "kinetic_energy": "Ca 100%"}, {"frequency_cm-1": 107, "symmetry": "Eu (⊥ c)", "relative_intensity": 16, "raman_active": false, "kinetic_energy": "Sr 50%, As 48%"}, {"frequency_cm-1": 208, "symmetry": "A2u (∥ c)", "relative_intensity": 2, "raman_active": false, "kinetic_energy": "Sr 55%, Ca 41%"}, {"frequency_cm-1": 245, "symmetry": "Eu (⊥ c)", "relative_intensity": 6, "raman_active": false, "kinetic_energy": "Ca 80%"}, {"frequency_cm-1": 327, "symmetry": "Eu (⊥ c)", "relative_intensity": 100, "raman_active": false, "kinetic_energy": "N 80%, Ca 20%", "motion": "stretches Ca–N"}, {"frequency_cm-1": 347, "symmetry": "A2u (∥ c)", "relative_intensity": 50, "raman_active": false, "kinetic_energy": "N 94%", "motion": "stretches Sr–N"}]}, "structure": {"cell": {"a": 4.767, "c": 5.061}, "sites": [["Sr", "1a", 0, 0, 0], ["Ca", "2e", 0, 0.5, 0.5], ["As", "1c", 0.5, 0.5, 0], ["N", "1b", 0, 0, 0.5]], "relaxed_in": "r²SCAN", "starting_structure": "a calculated one from the Alexandria database"}, "ground_state": {"method": "r²SCAN", "program": "dft", "energy_above_hull_meV_per_atom": 32, "magnetic_order": "none"}, "notes_on_the_results": {"notes": ["The Born charges, as means over directions and each element's atoms, are 2.34 for Sr, 2.55 for Ca, −3.24 for As and −4.20 for N.", "The polar mode at 32 cm⁻¹ is so soft that a small error in the forces would move it far.", "The remaining notes are on the crystal's structure and ground state.", "At its size, the gap in r²SCAN is typically 20 to 40% too narrow, by our tests, and can be under half the real one."]}, "run_times": {"this_property": ["r²SCAN DFPT Γ-point phonons, permittivity and Born charges with their ground state (5 atoms, 320 k-points, further k-points of its own for the field's response): 41 s on 16 vCPUs (Intel Xeon).", "r²SCAN DFPT Γ-point phonons with their ground state (5 atoms, 1,296 k-points): 46 s on 16 vCPUs (Intel Xeon).", "Together these used 23 vCPU-minutes."]}}